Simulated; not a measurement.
{"formula": "Ba3Ag2Ga4", "space_group": "C2/m", "property": "magnetic ground state among collinear orders", "method": {"name": "r²SCAN", "program": "dft", "known_error": "On metals with no moment on V to Ni or in an f shell in our tests, it told rightly whether a magnet has a net moment or is an antiferromagnet in 4 of 7, gave moments to 7 of 18 that have no magnetic order, and made weak magnets' moments several times too large. Its competing phases and elements may have used any of our builds. Put on one zero, their energies agreed within 0.13 meV per atom in nine of ten, but about one magnetic run in fifty ended in another state."}, "notes": ["The moments are spins alone, and a site's is that within a sphere whose radius is about 0.4 of its atom's shortest bond.", "A label such as Ga1 counts that element's sites, in the structure's order."], "caution": "Some of these results are doubtful; see the notes after them.", "values": {"magnetic_order": "antiferromagnetic", "kind_of_order_is_decided_in_this_method": true, "net_moment_μB_per_formula_unit": 0.0, "site_moments_μB": {"Ga1": [0.07, -0.07]}, "list_of_orders": [{"order": "the ground state's order", "energy_meV_per_magnetic_atom": -13.0}, {"order": "no moments", "energy_meV_per_magnetic_atom": 0}]}, "structure": {"cell": {"a": 12.305, "b": 4.455, "c": 9.624, "beta": 99.08}, "sites": [["Ba", "2a", 0, 0, 0], ["Ba", "4i", 0.3887, 0, 0.6101], ["Ag", "4i", 0.3148, 0, 0.2028], ["Ga", "4i", 0.1161, 0, 0.6755], ["Ga", "4i", 0.2805, 0, 0.9189]], "relaxed_in": "r²SCAN", "starting_structure": "a calculated one from the Alexandria database"}, "ground_state": {"method": "r²SCAN", "program": "dft", "energy_above_hull_meV_per_atom": 115}, "notes_on_the_results": {"notes": ["By their coarse meshes of k-points, the list's energies can be several meV off.", "Spins are opposed in all of the Ga1–Ga1 pairs at 4.07 Å and in none at 4.45 Å. The spins form alternating (001) layers, 3.3 to 6.2 Å apart. Only some starts reach its moments, and DFT often gives such a metal moments that the real one lacks, so this one's may not be real.", "This is the lowest state found from seven collinear starts. The list's distances and energies, per magnetic atom, are from rougher runs with fewer k-points, on the structure relaxed from parallel spins. With the two compared states relaxed and with the full k-points, this state lies 14.0 meV per magnetic atom below the state without moments. The atoms that count as magnetic here are half of the Ga."]}}